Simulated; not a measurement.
{"formula": "La2TaRh3As4", "space_group": "P-4m2", "property": "plasma frequency and Fermi velocity", "method": {"name": "r²SCAN", "program": "The DFT code and BoltzTraP2 26.3.1", "known_error": "In our tests on 28 metals, its plasma frequencies missed the measured ones by 13% in the median and were mostly too high, most of all in the magnets Fe and FeSn, at 1.7 and 2.6 times the measured."}, "notes": ["BoltzTraP2 interpolated the bands from 660 irreducible k-points. The sums over the Fermi surface are at 300 K, without spin–orbit coupling. The plasma frequency is Drude's, unscreened. All electrons are taken to have one mean free path λ, which isn't calculated. Correlations that make electrons heavier are left out.", "These are the figures of the magnetic order that is given, and can change much with that order.", "The remaining notes are on the crystal's structure and ground state.", "The magnetic orders were compared without spin–orbit coupling, which is strong on Ta, and can change which is lowest.", "r²SCAN can give a metal moments that are too large, or that the real one lacks, and can choose the wrong order."], "caution": "The crystal's structure or ground state is in some doubt; see the notes after the results.", "structure": {"cell": {"a": 4.341, "c": 10.224}, "sites": [["La", "2g", 0, 0.5, 0.269], ["Ta", "1a", 0, 0, 0], ["Rh", "1b", 0.5, 0.5, 0], ["Rh", "2g", 0, 0.5, 0.6137], ["As", "1c", 0.5, 0.5, 0.5], ["As", "1d", 0, 0, 0.5], ["As", "2g", 0, 0.5, 0.8605]], "relaxed_in": "r²SCAN", "starting_structure": "a calculated one from the Alexandria database"}, "values": {"plasma_frequency_eV": 2.79, "rms_fermi_velocity_1e5_m_per_s": 3.9, "resistivity_times_mean_free_path_1e-16_ohm_m2": 29.9, "lowest_plasma_frequency_eV": 1.08, "highest_plasma_frequency_eV": 3.33, "resistivity_times_mean_free_path_along_best_axis_1e-16_ohm_m2": 22.0, "resistivity_times_mean_free_path_along_worst_axis_1e-16_ohm_m2": 104, "spin_polarisation_of_current_percent": 1}, "ground_state": {"method": "r²SCAN", "program": "dft", "energy_above_hull_meV_per_atom": 128, "magnetic_order": "ferromagnetic", "kind_of_order_is_decided_in_this_method": false}, "notes_on_the_results": {"notes": ["The plasma frequency is 3.33 eV in the ab plane and 1.08 along c, with a root mean square of 2.79.", "The resistivity times λ is 22.0 × 10⁻¹⁶ Ω m² in the ab plane and 104 along c, with a harmonic mean of 29.9.", "The mean plasma frequency is 1.98 eV for the majority spin and 1.97 eV for the minority spin, which add in squares. In these sums the two spins have 0.24 and 0.14 states per eV and atom, with root-mean-square velocities of 3.47 and 4.58 × 10⁵ m/s. With one relaxation time, the current's spin polarisation is 1%, in favour of the majority spin.", "The remaining notes are on the crystal's structure and ground state.", "The magnetic order is undecided, since the lowest states are too close to rank with confidence."]}, "run_times": {"this_property": ["r²SCAN single point with band energies, 7 runs (10 atoms, 512 k-points, spin-polarised): from 26 s (bands at 126 k-points) to 2.7 min (bands at 320 k-points) on 16 vCPUs, summing to 11 min.", "BoltzTraP2, band interpolation and Boltzmann transport, 4 runs (10 atoms, 13 bands): from 5 s (50 irreducible k-points) to 9 s (660 irreducible k-points) on 4 vCPUs (Intel Xeon), summing to 25 s.", "Together these used 2.8 vCPU-hours."]}}